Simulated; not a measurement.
{"formula": "Ca3RhIn3Sn2", "space_group": "P-62m", "property": "Bader charges", "method": {"name": "r²SCAN, with Bader's analysis of the density", "program": "our DFT code", "known_error": "In our tests on over 100 crystals, our DFT code's and VASP's mean charges of an element differed by 0.01 e in the median, and by about 0.3 e at most, in perchlorates, where our DFT code's match a calculation with all the electrons."}, "notes": ["A Bader charge is not an oxidation state: in a salt it's usually smaller, and in an alloy it also counts how the atoms share the space.", "Our own script averages the atoms' charges, and gives any maximum of the density on a bond between two like atoms of a non-metal or metalloid to those atoms.", "Electrons between the atoms, as in an electride, count as an atom's unless the density has a maximum there.", "The values leave out spin–orbit coupling."], "values": {"mean_charges_e": {"Ca": 1.36, "Rh": -1.25, "In": -0.08, "Sn": -1.3}, "mean_basin_volumes_Å3": {"Ca": 14.8, "Rh": 26.8, "In": 26.2, "Sn": 38.0}}, "structure": {"cell": {"a": 7.595, "c": 4.517}, "sites": [["Ca", "3f", 0.4003, 0, 0], ["Rh", "1a", 0, 0, 0], ["In", "3g", 0.7677, 0, 0.5], ["Sn", "2d", "1/3", "2/3", 0.5]], "relaxed_in": "r²SCAN", "starting_structure": "a calculated one from the Alexandria database"}, "ground_state": {"method": "r²SCAN", "program": "our DFT code", "energy_above_hull_meV_per_atom": 30, "magnetic_order": "none"}, "run_times": {"this_property": ["Our DFT code, r²SCAN single point with Bader charges (9 atoms, 539 k-points): 30 s on 4 vCPUs (AMD EPYC)."]}}